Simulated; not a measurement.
{"formula": "PdCuAl2", "space_group": "P4/mmm", "property": "optical response and colour of a metal", "method": {"name": "r²SCAN", "program": "dft", "known_error": "In our tests on 21 metals, its reflectance near 633 nm missed the measured one by 4 percentage points in the median, but by 19 to 28 in copper, TiN and AuAl₂, and in an earlier test by 38 in VN."}, "notes": ["The spectrum is that of independent particles, without local fields or spin–orbit coupling. The free electrons' damping isn't calculated, but taken as 0.1 eV. The transitions between bands are smeared by 0.1 eV, and their lifetimes, which would smooth peaks and dips, are left out.", "A reflectance is a flat surface's at normal incidence, and the colour is that of its mirror reflection in daylight. They and ε are means over polarisations. The film is free-standing and has that mean ε, and the sunlight is AM1.5G. The sphere is far smaller than the wavelength, and a value for a range is a mean over photon energy.", "r²SCAN puts the filled d bands of Cu too high, so any transitions from them begin too low, in a true metal by some tenths of an eV.", "The lowest plasmon is taken as the first energy at which ε₁ rises through zero with an ε₂ under 2, or under 5 if that zero is sharp. The strongest peak of energy loss can lie far higher. Over 8 eV ε₁ often grazes zero, so the plasmon can be many eV wide, and another zero could have counted. Its energy hasn't been tested against measurement."], "values": {"unscreened_plasma_energy_of_free_electrons_eV": 7.4, "polarisation_of_plasmon_and_onset": "none, as they are those of the mean ε", "lowest_plasmon_eV": 17.31, "interband_onset_eV": null, "reflectance_percent": {"450 nm": 57, "550 nm": 55, "633 nm": 51, "650 nm": 50}, "permittivity_at_633_nm": {"ε1": 2.3, "ε2": 19}, "interband_ε2": {"0.5 eV": 26, "0.75 eV": 17, "1 eV": 8.5, "1.25 eV": 3.9, "1.5 eV": 5.4, "2 eV": 19, "3 eV": 14, "5 eV": 5.8}, "colour_CIELAB": {"L*": 79, "a*": -2, "b*": -2, "C*": 3}, "sunlight_absorbed_by_an_opaque_piece_percent": 34, "daylight_through_a_10_nm_film_percent": 22, "width_of_hyperbolic_range_eV": 0.0, "absorption_of_a_small_sphere_in_water_um2_per_um3": {"400 to 700 nm": 15, "700 to 1350 nm": 7.9}, "mean_interband_ε2_from_800_to_2500_nm": 11}, "structure": {"cell": {"a": 4.212, "c": 3.066}, "sites": [["Pd", "1a", 0, 0, 0], ["Cu", "1c", 0.5, 0.5, 0], ["Al", "2e", 0, 0.5, 0.5]], "relaxed_in": "r²SCAN", "starting_structure": "a calculated one from the Alexandria database"}, "ground_state": {"method": "r²SCAN", "program": "dft", "energy_above_hull_meV_per_atom": 19, "magnetic_order": "none"}, "notes_on_the_results": {"notes": ["The mean ε₁ first rises through zero at 1.63 eV, but with an ε₂ of 9.7 that is too damped to count as a plasmon. The lowest zero that is sharp, or has little loss, is the plasmon at 17.31 eV.", "Up to 8 eV, the mean ε₂ of the transitions between bands has a local peak of 20 at 2.2 eV. It is already over 1 at 0.3 eV, the lowest energy that is looked at, so no onset is given. A clear window, in which it stays under 1 just above the plasmon, is looked for only where the plasmon lies under 5 eV.", "At 633 nm, depending on the polarisation, it reflects 50% across c and 53% along c, a contrast of 3 points.", "Between 0.5 and 5 eV, a small sphere of it in water absorbs with its most prominent peak at 1.53 eV, where its cross-section for each volume is 22 μm² per μm³ and ε is −4.3 + 6.0i for the polarisation that absorbs most. By 5 eV that cross-section has risen further, to 74. The sphere's plasmon needs ε₁ near −3.5 and a small ε₂.", "From 2.05 eV to 2.17 eV, ε₁ is negative for one polarisation and positive for another. But to count as hyperbolic it has to be larger in size than ε₂ in both, and no such range is 0.05 eV wide. Within that stretch it comes nearest at 2.10 eV, where ε is 0.93 + 20i across c and −0.95 + 22i along c."]}, "run_times": {"this_property": ["r²SCAN single point with independent-particle optics (4 atoms, 1,000 k-points, 45 bands, k·p interpolation between the k-points): 27 s on 4 vCPUs (AMD EPYC)."]}}